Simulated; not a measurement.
{"formula": "HfVCr4", "space_group": "F-43m", "property": "Bader charges", "method": {"name": "r²SCAN, with Bader's analysis of the density", "program": "our DFT code", "known_error": "In our tests on over 100 crystals, our DFT code's and VASP's mean charges of an element differed by 0.01 e in the median, and by about 0.3 e at most, in perchlorates, where our DFT code's match a calculation with all the electrons."}, "notes": ["A Bader charge is not an oxidation state: in a salt it's usually smaller, and in an alloy it also counts how the atoms share the space.", "Our own script averages the atoms' charges, and gives any maximum of the density on a bond between two like atoms of a non-metal or metalloid to those atoms.", "Electrons between the atoms, as in an electride, count as an atom's unless the density has a maximum there.", "The values leave out spin–orbit coupling.", "The remaining notes are on the crystal's structure and ground state.", "r²SCAN puts the magnetic metals Cr, Fe and Co too low in energy beside many of their compounds, so one that has been made can seem unstable, most of all where that element is among its competing phases."], "values": {"mean_charges_e": {"Hf": 1.32, "V": 0.77, "Cr": -0.52}, "mean_basin_volumes_Å3": {"Hf": 13.4, "V": 11.8, "Cr": 13.9}}, "structure": {"cell": {"a": 6.868}, "sites": [["Hf", "4a", 0, 0, 0], ["V", "4c", 0.25, 0.25, 0.25], ["Cr", "16e", 0.6246, 0.6246, 0.6246]], "relaxed_in": "r²SCAN", "starting_structure": "a calculated one from the Alexandria database"}, "ground_state": {"method": "r²SCAN", "program": "our DFT code", "energy_above_hull_meV_per_atom": 171, "magnetic_order": "none"}, "run_times": {"this_property": ["Our DFT code, r²SCAN single point with Bader charges (6 atoms, 10×10×10 k-mesh): 23 s on 4 vCPUs (Intel Xeon)."]}}